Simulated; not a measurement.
{"formula": "LaRu4Ge6", "space_group": "I-42m", "property": "electric field gradients and quadrupole couplings", "method": {"name": "r²SCAN", "program": "dft", "known_error": "In our tests on 74 crystals, 83 quadrupole couplings of various elements lay typically 10% from the measured ones, and within 25% four times in five, though small ones can be far off."}, "notes": ["The gradients are for atoms at rest. Vzz is the tensor's principal value of largest size. A coupling is the size of eQVzz/h, for the isotope's tabulated quadrupole moment Q (Stone, IAEA, INDC(NDS)-0833, 2021). A site's number counts its element's sites in the structure's order."], "caution": "Some of these results are doubtful; see the notes after them.", "structure": {"cell": {"a": 6.555, "c": 9.091}, "sites": [["La", "2a", 0, 0, 0], ["Ru", "8i", 0.1703, 0.1703, 0.4129], ["Ge", "4c", 0, 0.5, 0], ["Ge", "8i", 0.1823, 0.1823, 0.6967]], "relaxed_in": "r²SCAN", "starting_structure": "a calculated one from the Open Quantum Materials Database"}, "values": {"sites": {"La": {"Vzz_1e21_V_per_m2": 14.1, "asymmetry": 0.0, "Vzz_axis": "along c", "isotope": "139La", "quadrupole_coupling_size_MHz": 70.2, "highest_NQR_line_MHz": 15.0}, "Ru": {"Vzz_1e21_V_per_m2": 5.16, "asymmetry": 0.87, "isotope": "101Ru", "quadrupole_coupling_size_MHz": 57.4, "highest_NQR_line_MHz": 15.5}, "Ge1": {"Vzz_1e21_V_per_m2": 12.7, "asymmetry": 0.35, "isotope": "73Ge", "quadrupole_coupling_size_MHz": 60.4, "highest_NQR_line_MHz": 9.96}, "Ge2": {"Vzz_1e21_V_per_m2": -17.4, "asymmetry": 0.23, "isotope": "73Ge", "quadrupole_coupling_size_MHz": 82.5, "highest_NQR_line_MHz": 13.7}}}, "ground_state": {"method": "r²SCAN", "program": "dft", "energy_above_hull_meV_per_atom": 57, "magnetic_order": "none"}, "notes_on_the_results": {"notes": ["At Ru, Ge1 and Ge2, a coarser mesh of k-points may change the gradient by up to a quarter, or by 0.04 × 10²¹ V/m² where it is small.", "Where the asymmetry is near 1, Vzz's sign and axis say little."]}, "run_times": {"this_property": ["r²SCAN single point with electric field gradients (11 atoms, 10×10×10 k-mesh): 16 s on 16 vCPUs (AMD EPYC).", "r²SCAN single point with electric field gradients (11 atoms, 8×8×8 k-mesh): 37 s on 4 vCPUs (AMD EPYC).", "Together these used 6.7 vCPU-minutes."]}}